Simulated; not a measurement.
{"formula": "Pb2Sb2S5", "space_group": "Pnma", "property": "band gap under pressure", "method": {"name": "r²SCAN+rVV10, from cells of slightly less and more volume with the shape and atoms relaxed, at 0 K", "program": "dft", "known_error": "In our tests of r²SCAN on nine mostly stiff crystals without moments, the gap's dE/d ln V was on average 1.0 eV from the measured one and its dE/dP 7 meV per GPa, though a soft crystal's error per GPa can be many times that."}, "notes": ["The slopes leave out spin–orbit coupling, which can change them.", "The remaining notes are on the crystal's structure and ground state.", "With spin–orbit coupling a gap in r²SCAN+rVV10 is usually too narrow, so it needn't be nearer the real one than the gap without."], "caution": "Some of these results are doubtful; see the notes after them.", "structure": {"cell": {"a": 19.929, "b": 3.984, "c": 11.377}, "sites": [["Pb", "4c", 0.0958, 0.25, -0.0055], ["Pb", "4c", 0.2082, 0.25, 0.327], ["Sb", "4c", 0.3687, 0.25, 0.1158], ["Sb", "4c", 0.4718, 0.25, 0.7939], ["S", "4c", 0.0778, 0.25, 0.4281], ["S", "4c", 0.1691, 0.25, 0.744], ["S", "4c", 0.2659, 0.25, 0.0039], ["S", "4c", 0.3686, 0.25, 0.6801], ["S", "4c", 0.4807, 0.25, 0.3639]], "relaxed_in": "r²SCAN+rVV10", "starting_structure": "a calculated one from the Materials Project"}, "values": {"gap_slope_with_pressure_meV_per_GPa": -32.1, "gap_slope_with_log_volume_eV": 1.08, "least_direct_gap_slope_with_log_volume_eV": 0.8, "hydrostatic_bulk_modulus_GPa": 33.6}, "ground_state": {"method": "r²SCAN+rVV10", "program": "dft", "energy_above_hull_meV_per_atom": 8, "band_gap_eV": 1.22, "band_gap_with_spin_orbit_eV": 1.11, "magnetic_order": "none"}, "notes_on_the_results": {"notes": ["With 2% less and more volume (steps of 0.02 in ln V), and the shape and atoms relaxed, the pressure changes by +0.73 and −0.61 GPa, which is a bulk modulus of 33.6 GPa. Each 1% of volume changes a by 0.57%, b by 0.15% and c by 0.28%.", "The r²SCAN+rVV10 gap changes by −24 meV when squeezed and by +19 meV when stretched, so dE/d ln V is 1.08 eV and dE/dP is −32.1 meV per GPa.", "The least direct gap changes by −17 meV when squeezed and by +14 meV when stretched, so its dE/d ln V is 0.80 eV and its dE/dP is −23.8 meV per GPa.", "A slope of under 1 eV in the volume is within the method's error, so even its sign is unsure.", "The remaining notes are on the crystal's structure and ground state.", "The ground state's band edges weren't searched for again with spin–orbit coupling, so its gap with that may be too wide.", "Spin–orbit coupling narrows the gap in r²SCAN+rVV10 little, if at all. In our tests on such compounds of Pb, Bi or Po, that gap was typically 20 to 30% narrower than HSE06's, which may itself be too wide."]}, "run_times": {"this_property": ["r²SCAN+rVV10 relaxation in a fixed cell, 8 runs (36 atoms, 40 k-points): from 25 s (1 step) to 75 s (6 steps) on 16 vCPUs, summing to 7.4 min.", "r²SCAN+rVV10 single point with band energies, 3 runs (36 atoms, 10 k-points): from 19 s (bands at 24 k-points) to 24 s (bands at 27 k-points) on 16 vCPUs (Intel Xeon), summing to 66 s.", "Together these used 2.3 vCPU-hours."]}}